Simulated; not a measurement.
{"film": "amorphous In–Ga oxide (In:Ga = 1:2)", "defect": "an oxygen vacancy", "series": "Oxygen vacancies in amorphous In–Ga oxide (In:Ga = 1:2), from site to site", "method": "Plane-wave PAW DFT in our DFT code, at the one k-point (¼, ¼, ¼) and at the film's own fixed lattice. r²SCAN found the structures, with the middle of a smooth cutoff at 330 eV in the searches and then at 540 eV. HSE06, DD-PBE0 and HISS are single points at those structures, at 510 eV. DD-PBE0 has 1/ε∞ = 0.284 of exact exchange, by the film's calculated ε∞, and HISS is a double range-separated hybrid. An even number of electrons was relaxed without spin, and then tested for a lower magnetic state in r²SCAN, but in the hybrids only at saddles with a narrow gap. \"HSE06, relaxed\" is no single point, but has each structure converged again in HSE06. At each charge DFT relaxed starting structures about the site, and for a full shell that stayed there a learned potential proposed more. The lowest form at the site was taken, which needn't be the lowest in the cell. Where hops were searched, it then settled, step by step, into any lower minimum that it reaches with its electrons kept, either over less than 0.2 eV or, if that minimum is no hop away, by a way no higher than its lowest hop. Values are for the settled form unless they say otherwise. A vacancy lies at that O site of the perfect film which is left over when all O are matched to those by the least movement, so it can move while trapped electrons stay on some of the same metals. An ionised one often settles at another site, and its main level then includes that move. Annealing, which wasn't done, would let an ionised one find lower sites and the glass close up further about it, and so raise its levels. A formation energy has the Fermi level at the conduction edge, counts O from ½O₂ and H from ½H₂ at rest, and has Kumagai and Oba's correction for a charge's images. A level (q/q′) is the Fermi level at which those charges tie. Levels are counted from the same method's conduction edge in the perfect cell, with its atoms at rest, so a negative one is in the gap and a positive one in the band. That edge is at Γ, from a 2×2×2 mesh. Electrons that spread over more than a quarter of the atoms are the band's, and give no value. Atoms' shares and charges, lengths and harmonic wavenumbers are r²SCAN's. A free energy adds the ideal gas and three modes for each atom that comes or goes, and no other change in the film's vibrations or edges. To see whether the glass itself had relaxed, each full shell's form was undone, with any missing O put back in the best of up to 25 holes. A form one hop away wasn't, and may include such a gain. It's the end of one of the lowest few hops, and others may end lower. In, Ga and Zn count as bonded to O within 2.65, 2.35 and 2.5 Å, and to H within 2.45, 2.2 and 2.25. A bond to O is broken or made if it passes that by 0.15 Å on both sides. Coordinates are in Å from the O, the vacant site, the H or the middle of two H.", "film's_making": "The film is modelled by 8 cubic, periodic and stoichiometric cells of 180 atoms, with no surface and no hydrogen of their own. A learned potential cooled each from a melt, at 10 K/ps from 1,900 to 700 K, at no pressure. r²SCAN relaxed the cells to zero pressure, though a cube keeps a shear stress of about 1 GPa, and aged them: it put a vacancy (neutral, and +2) or a proton at each O, or a hydride beside each metal atom, relaxed, undid that and relaxed again, and kept any form that was over 0.04 eV lower with no O–O or metal–metal bond. A wider search can still find lower ones. A sputtered or ALD film isn't made so, and its structure may differ.", "known_errors": "At 34 sites r²SCAN's search was repeated with twice the effort and another seed. Of their 60 forms, 49 kept their energy within 0.05 eV. Seven came out lower, by up to 0.4 eV (about 30% of r²SCAN's gap), and four higher, by up to 0.75. Forms in five compositions were relaxed again in cells eight times as large, in r²SCAN at the lower cutoff and with no new search. Some bare vacancies then gave their electrons to the band, and fell by 0.4 to 1.5 eV (30% of r²SCAN's gap or more), so the small cell can hold forms that a film wouldn't. They were all three neutral ones whose filled level lay within 0.3 eV of the conduction edge, three of 13 from there to 0.7, and seven of nine at +1 within 0.6, but none of 13 deeper forms. With electrons kept at the defect, 39 levels moved by 0.05 eV (root mean square; 4% of that gap), and 81 formation energies by 0.06, but 20 others, in which more than five atoms move over 0.5 Å, by 0.18 (15%). At the same structures, 16 r²SCAN levels differed in VASP by 0.04 eV, and 40 formation energies by 0.07 (root mean squares; 3 and 5% of the gap). From each method's conduction edge, 29 levels lay on average 0.57 eV higher in r²SCAN than in the RPA with G₀W₀'s edge, and 0.40 higher in HSE06 (19 and 14% of G₀W₀'s gap). DD-PBE0's and HISS's differed from the RPA's by 2 and 5% of it (root mean squares), though their gaps are 17% wider. Where the ionised vacancy barely stays at its site, how far it settles depends on the search. ", "lab_check": "We found no measured thermodynamic level or formation energy of this defect in an amorphous film, so those and their trends with composition are unchecked. In crystalline ZnO, each method makes the vacancy deep, with no stable +1 charge, as is observed. Its filled level's depth there was 32% (1.0 eV) less than its absorption peak's energy in HSE06, which misses our bar of 0.8 eV, and 9 to 11% less in DD-PBE0 and HISS. With no bar set, 53 neutral vacancies' filled levels in amorphous InGaZnO₄ were compared with the mean optical depths of states in two sorts of transistor, which were put down to vacancies only by comparison with DFT. On average HSE06's were 17 and 31% too shallow, DD-PBE0's 36 and 13% too deep, and HISS's within 15%. HSE06's gap of amorphous InGaZnO₄ is 21% under measured ones, and DD-PBE0's and HISS's are 8 to 9% over.", "cell": {"atoms": "In24 Ga48 O108", "side_Å": 13.1, "film's_density_g/cm³": 5.82}, "site": "cell 2, site 131 (In2Ga2), an O that was chosen at random, apart from its cell's others", "that_O_in_the_perfect_film": {"its_metals_(and_how_many_O_each_has)": "Ga at 1.83 Å (4 O), In at 2.12 Å (6 O), Ga at 2.13 Å (6 O), In at 2.24 Å (6 O)", "Bader_charge_e": -1.32, "electron's_potential_energy_over_the_mean_at_O_eV": -0.16, "atoms_within_3.5_Å_xyz": "O 0.00 0.00 0.00; Ga 0.57 0.89 1.50; In 1.63 -0.52 -1.25; Ga -1.20 0.65 -1.63; In -0.91 -2.02 0.30; O -1.88 -1.35 -1.45; O 0.18 0.01 -2.74; O -0.24 2.35 -1.60; O 0.97 -2.61 -0.63; O -2.68 0.87 -0.51; O -0.78 0.71 2.78; O 0.66 2.71 1.21; O -0.31 -2.06 2.26; O 2.05 0.22 2.33; O 2.49 1.43 -1.70; O 3.17 -1.20 0.07; Ga -0.34 3.44 -0.12"}, "cell's_gap_eV": {"r²SCAN": 1.99, "HSE06": 3.05, "DD-PBE0": 4.08, "HISS": 4.0, "HSE06, relaxed": 3.09}, "calculated_static_permittivity_in_the_correction": 12.8, "charges": [{"charge": "+2", "starting_structures": "27, of which 14 went to another place or bonding", "has_settled_at_another_O_site": {"its_metals_(and_how_many_O_each_has)": "Ga at 1.82 Å (4 O), Ga at 1.85 Å (4 O)", "Bader_charge_e": -1.31, "electron's_potential_energy_over_the_mean_at_O_eV": 0.35}, "from_the_chosen_site_Å": 3.04, "film's_change": {"furthest_move": "O by 3.04 Å", "move_over_0.5_Å": "5 O and 2 Ga", "bonds_broken": "1 In–O and 2 Ga–O", "bonds_made": "3 In–O and 5 Ga–O"}, "atoms_within_3.5_Å_xyz": "O -1.14 0.86 0.67; Ga -1.20 0.94 -1.15; O 1.19 -0.09 2.08; O -0.79 -0.31 -2.42; Ga -0.28 -2.60 0.59; Ga 1.88 1.43 1.42; In -0.79 -0.09 2.66; O -1.51 -1.82 1.70; O 2.73 1.10 -0.18; O -0.64 -2.72 -1.18; O -0.39 2.44 -1.80; O 0.82 2.86 0.73; Ga -0.95 2.65 1.26; O 1.37 -2.76 1.30; O -3.03 1.13 -1.31", "formation_energy_eV": {"r²SCAN": 2.85, "HSE06": 3.03, "DD-PBE0": 3.94, "HISS": 4.08, "HSE06, relaxed": 3.13}, "of_which_the_images'_correction_in_r²SCAN_eV": 0.34, "formation_energy_at_the_chosen_site,_before_it_settles_eV": {"r²SCAN": 4.7, "HSE06": 4.84, "DD-PBE0": 5.78, "HISS": 5.98, "HSE06, relaxed": 4.9}}, {"charge": "+1", "starting_structures": "3, of which 1 gave electrons to the conduction band", "trapped_electrons": {"of_the_highest_filled_level": "Ga with 3 O has 24% (and gains 0.47 e), In with 5 O has 14% (and gains 0.26 e)", "closest_of_those_metals": "Ga–In at 3.01 Å, against 3.27 in the perfect film"}, "film's_change": {"furthest_move": "Ga by 0.46 Å", "bonds_broken": "1 Ga–O"}, "trapped_electrons'_Kohn–Sham_level_eV": {"r²SCAN": -1.29, "HSE06": -1.95, "DD-PBE0": -2.91, "HISS": -2.67, "HSE06, relaxed": -1.88}, "formation_energy_eV": {"r²SCAN": 4.65, "HSE06": 4.7, "DD-PBE0": 5.21, "HISS": 5.48, "HSE06, relaxed": 4.72}, "of_which_the_images'_correction_in_r²SCAN_eV": 0.11}, {"charge": "0", "starting_structures": "34, of which 6 gave electrons to the conduction band", "trapped_electrons": {"of_the_highest_filled_level": "Ga with 3 O has 22% (and gains 0.74 e), In with 5 O has 14% (and gains 0.42 e)", "closest_of_those_metals": "Ga–In at 2.68 Å, against 3.27 in the perfect film"}, "film's_change": {"furthest_move": "Ga by 0.38 Å"}, "atoms_within_3.5_Å_xyz": "Ga 0.58 0.60 1.23; In 1.52 -0.37 -1.09; In -0.92 -2.10 0.22; Ga -1.40 0.76 -1.89; O 0.09 -0.02 -2.71; O -1.88 -1.34 -1.46; O -2.57 0.84 -0.45; O -0.76 0.49 2.60; O 0.47 2.48 1.24; O -0.26 2.31 -1.63; O 0.96 -2.64 -0.66; O 2.06 0.16 2.30; O -0.33 -2.27 2.17; O 2.48 1.50 -1.69; Ga -0.37 3.35 -0.10; O 3.23 -1.23 0.03", "trapped_electrons'_Kohn–Sham_level_eV": {"r²SCAN": -1.13, "HSE06": -1.79, "DD-PBE0": -2.73, "HISS": -2.42, "HSE06, relaxed": -1.76}, "formation_energy_eV": {"r²SCAN": 3.85, "HSE06": 3.66, "DD-PBE0": 3.73, "HISS": 4.1, "HSE06, relaxed": 3.64}, "a_lower_form_one_hop_away": {"hop": "the vacancy moves", "barrier_in_r²SCAN_eV": 1.96, "formation_energy_eV": {"r²SCAN": 3.33, "HSE06": 3.17, "DD-PBE0": 3.27, "HISS": 3.71, "HSE06, relaxed": 3.16}}}], "level_(+2/0)_from_the_conduction_edge_eV": {"r²SCAN": 0.5, "HSE06": 0.31, "DD-PBE0": -0.11, "HISS": 0.01, "HSE06, relaxed": 0.25}, "that_level_with_the_lower_forms_one_hop_away_eV": {"r²SCAN": 0.24, "HSE06": 0.07, "DD-PBE0": -0.33, "HISS": -0.19, "HSE06, relaxed": 0.02}, "stable_charge_at_the_conduction_edge,_before_any_hop": {"r²SCAN": "+2", "HSE06": "+2", "DD-PBE0": "0", "HISS": "+2", "HSE06, relaxed": "+2"}, "those_methods_agree_on_it": false, "levels_with_every_charge_at_the_chosen_site_eV": {"(+2/0)": {"r²SCAN": -0.42, "HSE06": -0.59, "DD-PBE0": -1.03, "HISS": -0.94, "HSE06, relaxed": -0.63}, "(+2/+1)": {"r²SCAN": -0.05, "HSE06": -0.15, "DD-PBE0": -0.57, "HISS": -0.5, "HSE06, relaxed": -0.18}, "(+1/0)": {"r²SCAN": -0.79, "HSE06": -1.04, "DD-PBE0": -1.48, "HISS": -1.38, "HSE06, relaxed": -1.09}}, "correlation_energy_U_there,_the_second_electron's_level_less_the_first's_eV": {"r²SCAN": -0.74, "HSE06": -0.9, "DD-PBE0": -0.9, "HISS": -0.89, "HSE06, relaxed": -0.91}, "notes": ["At charge +2, a plain relaxation, as the O left it, took the vacancy to another site, and lower than its form at the chosen site settled, so it settled from there instead.", "In HISS, the other charge is the stable one after that hop."], "note_on_the_runs": "A run of rough relaxations has up to four, with the time of all and the steps of the longest.", "run_times": ["rough r²SCAN relaxations of a search, in our DFT code, 35 runs (179 to 180 atoms): 93 to 1,648 s each on 4 vCPUs (AMD EPYC, Intel Xeon).", "relaxations with a learned potential, and not DFT, 2 runs (179 atoms): 8 to 9 s each on one shared H100.", "r²SCAN relaxation and single point, in our DFT code, 5 runs (179 to 180 atoms): 210 to 460 s each on 8 vCPUs (AMD EPYC, Intel Xeon).", "single points in HSE06, DD-PBE0, HISS, with the search for lower states, in our DFT code, 5 runs (179 to 180 atoms): 41 to 154 s each on one H100.", "HSE06 relaxation and single point, in our DFT code, 5 runs (179 to 180 atoms): 25 to 62 s each on one H100.", "the molecule O₂ in each method, in our DFT code (2 atoms): 44 s on one H200.", "r²SCAN force constants by finite differences, in our DFT code (180 atoms): 403 s on 8 vCPUs (Intel Xeon).", "rough r²SCAN relaxations of a search, in our DFT code (180 atoms): 43 s on 8 vCPUs (AMD EPYC).", "single points in r²SCAN, HSE06, DD-PBE0, HISS, with the search for lower states, in our DFT code (180 atoms): 136 s on one H100.", "single points in HSE06, with the search for lower states, in our DFT code (180 atoms): 40 s on one H100."]}